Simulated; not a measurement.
{"formula": "Gd2W3O12", "space_group": "C2/c", "property": "effective masses", "method": {"name": "r²SCAN without spin–orbit coupling or phonons, as the bare bands' conductivity masses, averaged over each edge's carriers at 300 K", "program": "The DFT code and BoltzTraP2 26.3.1", "known_error": "We have no test on magnets or on bands as narrow as its holes', whose masses depend strongly on the functional, and whose real carriers often hop as small polarons."}, "notes": ["A carrier's mass is the harmonic mean over directions.", "The distance to the next band is the least at one k-point, among the states within 0.1 eV of the edge.", "A density-of-states mass is that of one band with both spins which would hold as many carriers.", "Spin–orbit coupling on its heavy atoms can change the masses markedly.", "The moments are held in their order, which a real crystal may have lost at 300 K. Another order, even of nearly the same energy, can halve or double a heavy mass.", "Coordinates of k are in the reciprocal axes of the conventional cell.", "The remaining notes are on the crystal's structure and ground state.", "In a wide-gap oxide of Ti, V, Nb, Ta, Mo or W, the gap in r²SCAN is typically 0 to 15% below the measured edge of absorption, by our tests.", "r²SCAN can choose the wrong magnetic order, or give one to a crystal that really has none."], "caution": "Some of these results are doubtful; see the notes after them.", "structure": {"cell": {"a": 7.67, "b": 11.437, "c": 11.44, "beta": 109.84}, "sites": [["Gd", "8f", 0.1779, 0.1267, 0.0933], ["W", "4e", 0, 0.8816, 0.25], ["W", "8f", 0.1564, 0.3574, 0.5516], ["O", "8f", 0.0132, 0.041, 0.891], ["O", "8f", 0.0722, 0.2986, 0.9587], ["O", "8f", 0.1125, 0.2128, 0.4228], ["O", "8f", 0.1382, 0.4665, 0.4412], ["O", "8f", 0.1967, 0.2081, 0.7798], ["O", "8f", 0.2253, 0.4301, 0.6985]], "relaxed_in": "r²SCAN", "starting_structure": "a calculated one from the Materials Project"}, "values": {"electron_mass_mₑ": 2.2, "electron_masses_by_direction_mₑ": {"at 18° from [10−1]": 1.6, "along b": 2.3, "at 6° from [101]": 3.7}, "electron_density_of_states_mass_mₑ": 1.4, "effective_density_of_conduction_states_at_300_K_per_cm3": 4.2e+19, "conduction_bottom_at": "Γ", "distance_to_the_next_conduction_band_of_its_spin_eV": 0.06, "distance_to_the_conduction_bottom_of_the_other_spin_eV": 0.1, "hole_mass_mₑ": 6.2, "hole_masses_by_direction_mₑ": {"at 6° from [101]": 4.7, "along b": 5.1, "at 18° from [10−1]": 14}, "hole_density_of_states_mass_mₑ": 7.3, "effective_density_of_valence_states_at_300_K_per_cm3": 5e+20, "valence_top_at": "zone-boundary point k = (0, 1, 0)", "distance_to_the_next_valence_band_of_its_spin_eV": 0.0, "distance_to_the_valence_top_of_the_other_spin_eV": 0.01}, "ground_state": {"method": "r²SCAN", "program": "dft", "energy_above_hull_meV_per_atom": 0, "magnetic_order": "ferromagnetic", "kind_of_order_is_decided_in_this_method": false}, "notes_on_the_results": {"notes": ["The conduction bottom may be gadolinium's empty 4f level, as it chiefly was in 13 of the 29 crystals with Gd and a gap over 4 eV whose edges we analysed. The electrons' masses then depend strongly on where that level falls, and in one repeat a second code's was nearly three times as heavy.", "A check of the slopes at some points suggests that the interpolation makes the holes about 10% too heavy.", "The remaining notes are on the crystal's structure and ground state.", "Learned potentials relaxed some other structures of this formula and put them higher, and DFT didn't calculate them, so one may still be lower.", "The magnetic order is undecided, since the lowest states are too close to rank with confidence.", "The gap depends on the order: in r²SCAN and on the same k-points, another state, with opposed spins and no net moment, has a gap that is 0.05 eV wider."]}, "run_times": {"this_property": ["r²SCAN single point with band energies, 11 runs (34 atoms, 96 k-points, spin-polarised): from 30 s (bands at 1 k-point) to 2.5 min (bands at 145 k-points) on 16 vCPUs (AMD EPYC), summing to 19 min.", "BoltzTraP2, band interpolation and Boltzmann transport (34 atoms, 30 bands, 572 irreducible k-points): 35 s on 4 vCPUs (AMD EPYC).", "Together these used 5.0 vCPU-hours."]}}